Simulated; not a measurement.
{"formula": "MgMn4Si8O22", "space_group": "P-1", "property": "altermagnetism and spin splitting", "method": {"name": "r²SCAN+U (U = 1.7 eV on Mn)", "program": "dft", "known_error": "Its classing of a given order agreed with a second analysis for all 137 antiferromagnets in our tests, so it is as sure as the calculated order and structure."}, "notes": ["The remaining notes are on the crystal's structure and ground state.", "In our tests on oxides, the gap in r²SCAN with a U missed measured ones by 0.5 eV on average, and was about as often too wide as too narrow.", "r²SCAN+U can choose the wrong magnetic order, or give one to a crystal that really has none."], "values": {"is_altermagnet": false, "largest_spin_moment_within_a_sphere_μB": 3.96}, "structure": {"cell": {"a": 7.275, "b": 7.315, "c": 9.246, "alpha": 90.67, "beta": 108.51, "gamma": 115.88}, "sites": [["Mg", "1a", 0, 0, 0], ["Mn", "2i", 0.2671, 0.8088, 0.2182], ["Mn", "2i", 0.3548, 0.1396, 0.8907], ["Si", "2i", 0.0758, 0.2906, 0.2961], ["Si", "2i", 0.1883, 0.4958, 0.8917], ["Si", "2i", 0.2402, 0.8783, 0.5562], ["Si", "2i", 0.4887, 0.3229, 0.2547], ["O", "2i", 0.0142, 0.2394, 0.4486], ["O", "2i", 0.0095, 0.471, 0.2325], ["O", "2i", 0.0613, 0.2769, 0.934], ["O", "2i", 0.0711, 0.9188, 0.8309], ["O", "2i", 0.2503, 0.94, 0.3955], ["O", "2i", 0.3311, 0.3809, 0.3152], ["O", "2i", 0.3329, 0.6922, 0.034], ["O", "2i", 0.3442, 0.1279, 0.1083], ["O", "2i", 0.3402, 0.7156, 0.6068], ["O", "2i", 0.3607, 0.4826, 0.8155], ["O", "2i", 0.3877, 0.0766, 0.7031]], "relaxed_in": "r²SCAN+U (U = 1.7 eV on Mn)", "starting_structure": "a calculated one from the Materials Project"}, "ground_state": {"method": "r²SCAN+U", "program": "dft", "energy_above_hull_meV_per_atom": 78, "magnetic_order": "antiferromagnetic"}, "notes_on_the_results": {"notes": ["In the calculated order, spins are parallel out to 3.93 Å, and opposed in all of the Mn1–Mn2 pairs at 4.50 Å and in none of the Mn2–Mn2 pairs at 4.86 Å. An element's sites are numbered as they come in the structure. The real crystal's pattern can be another.", "It isn't an altermagnet, since a translation takes one spin's atoms to the other's, which makes the two spins' bands the same at every k-point. None of the orders that were searched is one."]}}